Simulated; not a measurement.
{"formula": "Sr(OH)I", "space_group": "Pnma", "property": "Seebeck coefficient against doping and temperature", "of": {"carriers": "electrons"}, "method": {"name": "Boltzmann equation at a constant relaxation time, on HSE06's bands with spin–orbit coupling, as our own script fitted them to its levels and r²SCAN's", "program": "The DFT code and BoltzTraP2 26.3.1", "known_error": "In our only tests with gaps over 1 eV in r²SCAN, on three oxides and TiCoSb, whose gaps reach 2.2 eV, it fell short of all 14 measured coefficients, typically by a third. Our checks add no k-points between the lines that a note describes, so a value can occasionally be off by several times what they show, above all where many bands cross near an edge, as in a supercell."}, "notes": ["Each mass is that of one parabolic band with as many electrons and the same conductivity or Seebeck coefficient.", "The values without an axis are for grains of all orientations side by side.", "While one sign of carrier conducts, the coefficient depends on how the relaxation time changes with energy, and not on its length. The second set of values has scattering in proportion to the density of states, which in doped crystals missed measurements by more, nearly always falling short, and sometimes had the wrong sign.", "Doping only moves the Fermi level in the static crystal's bands, which is crude at 10²¹ per cm³. Phonon drag and polarons are left out, and whether the crystal can be so doped or so heated isn't calculated.", "The remaining notes are on the crystal's structure and ground state.", "The gap in r²SCAN is typically 20 to 30% too narrow, by our tests.", "With spin–orbit coupling a gap in r²SCAN is usually too narrow, so it needn't be nearer the real one than the gap without."], "caution": "Some of these results are doubtful; see the notes after them.", "values": {"net_doping_per_cm3": [1e+18, 1e+19, 1e+20, 1e+21], "seebeck_coefficient_microvolt_per_K": {"300 K": [-343, -159, -45, null], "600 K": [-432, -240, -88, null], "900 K": [-490, -295, -128, null]}, "seebeck_coefficient_with_scattering_by_density_of_states_microvolt_per_K": {"300 K": [-298, -121, -23, null], "600 K": [-383, -192, -50, null], "900 K": [-433, -239, -75, null]}, "seebeck_coefficient_by_axis_microvolt_per_K": {"a": {"300 K": [-343, -159, -46, null], "600 K": [-433, -240, -89, null], "900 K": [-490, -295, -128, null]}, "b": {"300 K": [-344, -160, -47, null], "600 K": [-434, -241, -92, null], "900 K": [-495, -300, -139, null]}, "c": {"300 K": [-342, -159, -43, null], "600 K": [-430, -237, -82, null], "900 K": [-482, -287, -114, null]}}, "conductivity_over_relaxation_time_1e18_per_ohm_m_s": {"300 K": [0.09, 0.89, 7.7, null], "600 K": [0.086, 0.85, 7.7, null], "900 K": [0.081, 0.81, 7.4, null]}, "conductivity_over_relaxation_time_by_axis_1e18_per_ohm_m_s": {"a": {"300 K": [0.084, 0.83, 7.3, null], "600 K": [0.08, 0.79, 7.2, null], "900 K": [0.076, 0.75, 6.9, null]}, "b": {"300 K": [0.11, 1.0, 9.2, null], "600 K": [0.1, 1.0, 9.2, null], "900 K": [0.097, 0.97, 9.1, null]}, "c": {"300 K": [0.08, 0.79, 6.7, null], "600 K": [0.076, 0.75, 6.5, null], "900 K": [0.071, 0.7, 6.1, null]}}, "fermi_level_above_the_conduction_band_bottom_eV": {"300 K": [-0.04, 0.04, 0.24, null], "600 K": [-0.13, 0.0, 0.22, null], "900 K": [-0.25, -0.06, 0.2, null]}, "conductivity_mass_in_electron_masses": {"300 K": [0.31, 0.32, 0.36, null], "600 K": [0.33, 0.33, 0.37, null], "900 K": [0.35, 0.35, 0.38, null]}, "seebeck_mass_in_electron_masses": {"300 K": [0.31, 0.31, 0.33, null], "600 K": [0.31, 0.31, 0.34, null], "900 K": [0.32, 0.33, 0.35, null]}, "highest_power_factor_over_relaxation_time_1e10_W_per_m_K2_s": {"300 K": 2.3, "600 K": 6.2, "900 K": 16}, "doping_at_that_power_factor_per_cm3": {"300 K": 1e+19, "600 K": 5e+19, "900 K": 5e+20}, "seebeck_coefficient_at_that_power_factor_microvolt_per_K": {"300 K": -135, "600 K": -129, "900 K": -78}, "with_a_coefficient_of_at_least_100_microvolt_per_K": {"highest_power_factor_over_relaxation_time_1e10_W_per_m_K2_s": {"900 K": 13}, "doping_at_that_power_factor_per_cm3": {"900 K": 2e+20}, "seebeck_coefficient_at_that_power_factor_microvolt_per_K": {"900 K": -101}}, "gap_of_these_bands_eV": 4.72}, "structure": {"cell": {"a": 7.754, "b": 4.26, "c": 10.823}, "sites": [["Sr", "4c", 0.1779, 0.25, 0.0792], ["O", "4c", 0.3678, 0.25, 0.4692], ["H", "4c", 0.2834, 0.25, 0.4037], ["I", "4c", 0.4736, 0.25, 0.8203]], "relaxed_in": "r²SCAN", "starting_structure": "a calculated one from the Materials Project"}, "ground_state": {"method": "r²SCAN", "program": "dft", "energy_above_hull_meV_per_atom": 0, "magnetic_order": "none"}, "notes_on_the_results": {"notes": ["The bands are r²SCAN's, corrected by a fit to HSE06's own levels at 38 k-points. Near the edges the fit misses a point that is left out of it by about 4 meV, on average.", "The bands have a gap of 4.72 eV, against a gap of 4.36 eV in r²SCAN with spin–orbit coupling.", "Within 0.3 eV of their bottom, the conduction bands have minima at Γ (one valley).", "The sums count the calculated bands' states within 1.2 eV of the band edges, with BoltzTraP2's limit on the Fermi function's argument (fd._FD_XMAX) set to 60. For the second set, our script finds the mean squared velocity at each energy in bins of 0.005 meV, on up to eight randomly shifted k-meshes.", "BoltzTraP2 interpolated the bands from 330 k-points that symmetry leaves distinct, and misses further points near the edges by about 1 meV. The crystal's lattice planes lie up to 10.8 Å apart, so each k-point near a band edge was put on a line of 12 across the zone, at right angles to those planes. As a check, the sums were repeated with lines of half as many, and with a Fourier series that is smoother from one line to the next, each time with other random shifts. That changes the given tables of Seebeck coefficients and conductivities by 2% or less, with a coefficient's size taken as at least 86 μV/K and at most 500.", "A null Seebeck coefficient at one doping is where the Fermi level would lie over 0.5 eV beyond the gap, which wasn't calculated.", "The highest power factor is sought among the dopings of 10¹⁷ to 10²¹ per cm³ that give the coefficient the carriers' own sign, and leave the Fermi level within 0.5 eV of the gap. At 900 K it is still rising at one of those limits. At 900 K its coefficient is under 100 μV/K in size, so the carriers' own conduction of heat would leave a poor thermoelectric."]}, "run_times": {"this_property": ["r²SCAN+SOC single point with band energies, 6 runs (16 atoms, 36 k-points): from 12 s (bands at 8 k-points) to 51 s (bands at 96 k-points) on 16 vCPUs (AMD EPYC), summing to 2.3 min.", "Gaussian-process model of a hybrid's correction to the bands, 3 runs: 1 to 3 s each on 4 vCPUs (Intel Xeon), summing to 6 s.", "HSE06+SOC single point with band energies, 3 runs (16 atoms, 18 k-points, light settings): from 70 s (bands at 9 k-points) to 78 s (bands at 12 k-points) on 32 vCPUs (AMD EPYC), summing to 3.7 min.", "r²SCAN+SOC single point with band energies, 2 runs (16 atoms, 36 k-points, bands at 95 k-points): 39 to 45 s each on 16 vCPUs (Intel Xeon).", "BoltzTraP2, band interpolation and Boltzmann transport, 3 runs (16 atoms, 13 bands): from 12 s (330 irreducible k-points) to 17 s (220 irreducible k-points) on 4 vCPUs (AMD EPYC), summing to 42 s.", "BoltzTraP2, band interpolation and search for valleys (16 atoms, 13 bands, 146 irreducible k-points): 4 s on 4 vCPUs (AMD EPYC).", "Together these used 3.0 vCPU-hours."]}}